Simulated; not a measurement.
{"formula": "GaAs", "space_group": "F-43m", "property": "point defect", "of": {"defect": "interstitial H"}, "method": {"name": "HSE06 supercell at one k-point, with the atoms relaxed from where r²SCAN left them after a search in PBEsol, and corrected for its size, with r²SCAN's changes of energy in a larger supercell of 128 atoms", "program": "VASP 6.6.1, with our DFT code for the band gap and the permittivities, our DFT code for the step to the valence-band top, and pydefect 0.10.1 for the correction", "known_error": "Hydrogen's levels were 0.09 eV from measured ones on average in eight semiconductors; those tests had no larger supercell and no relaxation in the hybrid. Any check of this hybrid's levels against measurement, here or in the notes, used r²SCAN's step from the supercell's highest filled level to the valence-band top. None was repeated with the hybrid's own step, which is used here. That step is calculated in our DFT code, and is taken to be the same in VASP."}, "notes": ["Charges from +1 to −1 were calculated, in a supercell of 54 atoms whose images lie 12.0 Å apart. There, at one mean-value k-point, away from Γ, VASP relaxed twelve defect structures with PBEsol, and then, with r²SCAN, the best at each charge that the defect held. A relaxation stops, often at its first step in the second functional, once it is predicted to gain under 4 meV more in the first or 8 meV in the second, and that gain is counted. One that runs out of steps may have up to 50 meV left. The size correction (after Kumagai and Oba) uses a static permittivity of 13.6.", "Only the nearest neighbours are listed, so longer bonds may be left out."], "structure": {"cell": {"a": 5.666}, "sites": [["Ga", "4a", 0, 0, 0], ["As", "4c", 0.25, 0.25, 0.25]], "relaxed_in": "r²SCAN", "starting_structure": "a measured one from the Crystallography Open Database"}, "values": {"host_band_gap_eV": 1.35, "stable_charges": [1, -1], "transition_levels": [{"charges": "+1/-1", "above_valence_band_eV": 0.9, "below_conduction_band_eV": 0.45}]}, "ground_state": {"method": "r²SCAN", "program": "our DFT code", "energy_above_hull_meV_per_atom": 0, "magnetic_order": "none"}, "notes_on_the_results": {"notes": ["VASP then relaxed the perfect cell and four of the defect's structures in HSE06, on the same lattice. The perfect cell's atoms hardly moved. The valence-band top is the perfect cell's highest level, moved by HSE06's own step from its k-point to the true top, and the gap of 1.4 eV is HSE06's by our DFT code. The step from the perfect cell's highest filled level to the valence-band top is 0.21 eV, by two HSE06 runs in our DFT code on r²SCAN's structures: the perfect supercell at its one k-point, and the crystal's own cell on a k-mesh. Having only one k-point shifts that level, usually downwards through the exact exchange, and counting the step from it cancels that error.", "With r²SCAN, VASP also relaxed the states that are stable or nearly so in a larger supercell, of 128 atoms whose images lie 16.0 Å apart, and corrected them likewise. That changed their energies by +0.05 eV at +1, +0.07 eV at 0 and −0.02 eV at −1. HSE06 wasn't run in that cell, and its energies at those charges are given the same changes.", "As the Fermi level rises through the gap, the defect's charge goes from +1 to −1. (+1/−1) lies 0.90 eV above the valence-band top and 0.45 eV below the conduction-band bottom. It takes more than one electron at once (negative U), and there the charge 0 lies 0.45 eV higher by a hydrogen-like estimate.", "Counting from the valence-band top, the study from r²SCAN's energies, in the same gap, has (+1/−1) at 0.83 eV.", "At a charge of +1, it has 1 As at 1.53 Å and 1 Ga at 1.86 Å. At a charge of −1, it has 1 Ga at 1.66 Å.", "The defect's own relaxation in HSE06 gained 0.01 eV at +1, 0.01 eV at 0 and 0.00 eV at −1.", "From H₂ gas at 1000 K and 1 bar, whatever else that would form, H⁺ costs 1.46 eV with the Fermi level at the valence-band top.", "The remaining notes are on the crystal's structure and ground state.", "At its size, the gap in r²SCAN is typically 20 to 40% too narrow, by our tests, and can be under half the real one."]}, "run_times": {"this_property": ["Our DFT code, r²SCAN single point (2 atoms, 6×6×6 k-mesh): 3 s on 4 vCPUs (AMD EPYC).", "Our DFT code, HSE06 single point with band energies (2 atoms, 7×7×7 k-mesh, bands at 1 k-point): 8 s on 16 vCPUs (AMD EPYC).", "Our DFT code, r²SCAN single point with band energies (2 atoms, 7×7×7 k-mesh, bands at 4 k-points): 4 s on 4 vCPUs (AMD EPYC).", "Our DFT code, r²SCAN DFPT Γ-point phonons, permittivity and Born charges with their ground state (2 atoms, 8×8×8 k-mesh, 8×8×8 k-mesh for the density and further k-points of its own for the field's response): 16 s on 4 vCPUs (Intel Xeon).", "pydefect, finite-size charge corrections, 22 runs: 2 to 3 s each on 4 vCPUs (AMD EPYC), summing to 49 s.", "Our DFT code, HSE06 single point of the perfect supercell for the step to the valence-band top (54 atoms, 1 k-point): 38 s on 16 vCPUs (Intel Xeon).", "Our DFT code, HSE06 single point with band edges for the step to the valence-band top (2 atoms, 576 k-points): 17 s on 16 vCPUs (Intel Xeon).", "Its runs, timed or not, include those on the perfect crystal, and the semilocal search for the defect's structures."]}}